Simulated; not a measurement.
{"formula": "BaLaMg2Sn2", "space_group": "P-3m1", "property": "electric field gradients and quadrupole couplings", "method": {"name": "r²SCAN", "program": "dft", "known_error": "In our tests on 74 crystals, 83 quadrupole couplings of various elements lay typically 10% from the measured ones, and within 25% four times in five, though small ones can be far off."}, "notes": ["The gradients are for atoms at rest. Vzz is the tensor's principal value of largest size. A coupling is the size of eQVzz/h, for the isotope's tabulated quadrupole moment Q (Stone, IAEA, INDC(NDS)-0833, 2021).", "Spin–orbit coupling is left out, which can move the gradients at and beside Sn. In our tests it moved some heavy elements' by next to nothing, and Bi's in Bi₂Se₃ by over half."], "caution": "Some of these results are doubtful; see the notes after them.", "values": {"sites": {"Ba": {"Vzz_1e21_V_per_m2": -4.09, "asymmetry": 0.0, "isotope": "137Ba", "quadrupole_coupling_size_MHz": 23.4, "highest_NQR_line_MHz": 11.7}, "La": {"Vzz_1e21_V_per_m2": 0.29, "asymmetry": 0.0, "Vzz_axis": "along c", "isotope": "139La", "quadrupole_coupling_size_MHz": 1.43, "highest_NQR_line_MHz": 0.307}, "Mg": {"Vzz_1e21_V_per_m2": 2.28, "asymmetry": 0.0, "isotope": "25Mg", "quadrupole_coupling_size_MHz": 11.0, "highest_NQR_line_MHz": 3.29}, "Sn": {"Vzz_1e21_V_per_m2": 0.27, "asymmetry": 0.0}}}, "structure": {"cell": {"a": 5.008, "c": 8.635}, "sites": [["Ba", "1a", 0, 0, 0], ["La", "1b", 0, 0, 0.5], ["Mg", "2d", "1/3", "2/3", 0.3027], ["Sn", "2d", "1/3", "2/3", 0.7255]], "relaxed_in": "r²SCAN", "starting_structure": "a calculated one from the Alexandria database"}, "ground_state": {"method": "r²SCAN", "program": "dft", "energy_above_hull_meV_per_atom": 64, "magnetic_order": "none"}, "notes_on_the_results": {"notes": ["At La, a coarser mesh of k-points changes the gradient by 17%.", "At Ba, Mg and Sn, a coarser mesh of k-points may change the gradient by up to a quarter, or by 0.04 × 10²¹ V/m² where it is small."]}, "run_times": {"this_property": ["r²SCAN single point with electric field gradients (6 atoms, 2,560 k-points): 12 s on 16 vCPUs (AMD EPYC).", "r²SCAN single point with electric field gradients (6 atoms, 1,352 k-points): 24 s on 4 vCPUs (AMD EPYC).", "Together these used 4.8 vCPU-minutes."]}}